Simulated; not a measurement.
{"formula": "Os2Si3", "space_group": "Pbcn", "property": "point defect", "of": {"defect": "Ge on Si's site", "site": ["Si", "8d", 0.1324, 0.3965, 0.397]}, "method": {"name": "r²SCAN supercell at one k-point, searched from several starting structures in PBEsol, corrected for its size, and set against HSE06's band edges", "program": "VASP 6.6.1, with our DFT code for the band edges and the permittivity, and pydefect 0.10.1 for the correction"}, "notes": ["An electron that might trap itself beside it wasn't sought. Only the nearest neighbours are listed, so longer bonds may be left out.", "The remaining notes are on the crystal's structure and ground state.", "In an intermetallic compound, boride, carbide or silicide of a transition metal, the gap in r²SCAN can be too wide as well as too narrow."], "caution": "The crystal's structure or ground state is in some doubt; see the notes after the results.", "structure": {"cell": {"a": 11.188, "b": 8.963, "c": 5.591}, "sites": [["Os", "4c", 0, 0.0374, 0.25], ["Os", "4c", 0, 0.577, 0.25], ["Os", "8d", 0.2449, 0.1871, 0.2377], ["Si", "8d", 0.0742, 0.2048, 0.9427], ["Si", "8d", 0.1324, 0.3965, 0.397], ["Si", "8d", 0.1804, 0.0636, 0.5895]], "relaxed_in": "r²SCAN", "starting_structure": "a calculated one from the Materials Project"}, "values": {"host_band_gap_eV": 1.42, "stable_charges": [0], "transition_levels": [], "formation_energy_with_fermi_level_at_valence_band_top_eV": {"0": -0.1}, "formation_energy_with_fermi_level_in_mid_gap_eV": -0.1, "growth_for_these_energies": {"favours_the_defect": "most", "chemical_potentials_from_elements_at_0_K_eV": {"Ge": -0.09, "Si": -0.74}, "in_equilibrium_with": ["solid Os₂Ge₃ from the Materials Project"]}}, "ground_state": {"method": "r²SCAN", "program": "our DFT code", "energy_above_hull_meV_per_atom": 0, "magnetic_order": "none"}, "notes_on_the_results": {"notes": ["Charges from +2 to −2 were calculated, in a supercell of 80 atoms whose images lie 10.6 Å apart. There, at one mean-value k-point, away from Γ, VASP relaxed 17 defect structures with PBEsol, and then, with r²SCAN, the best at each charge that the defect held. A relaxation stops, often at its first step in the second functional, once it is predicted to gain under 4 meV more in the first or 8 meV in the second, and that gain is counted. One that runs out of steps may have up to 50 meV left. The size correction (after Kumagai and Oba) uses a static permittivity of 43 to 65 by axis. Of three sites it is on the one that is lowest at a charge of 0, by 0.16 and 0.20 eV in PBEsol. Its other charges were started only there, and on another site its levels may differ.", "Aligned by the mean electrostatic potential, HSE06's valence-band top lies 0.29 eV below r²SCAN's, and its conduction-band bottom 0.16 eV above r²SCAN's, whose gap is 0.97 eV with the supercell's settings. These values leave out spin–orbit coupling, which narrows the ground state's gap by 0.09 eV. Unless it is said below, a deep level stays put while those edges move, so its depth changes by that edge's shift.", "The defect is neutral at every Fermi level, with no level in the gap.", "At a charge of 0, it has 4 Os at 2.38 to 2.53 Å and 2 Si at 2.76 to 2.85 Å, where Si had 4 Os at 2.34 to 2.48 Å and 2 Si at 2.73 to 2.79 Å.", "When neutral it costs about nothing, so it mixes freely with the host.", "The remaining notes are on the crystal's structure and ground state.", "Learned potentials relaxed some other structures of this formula and put them higher, and DFT didn't calculate them, so one may still be lower."], "on_the_method": {"known_error": "This sort of defect wasn't checked systematically, but donors' levels deeper than 0.1 eV were 0.4 eV from measured ones on average, and anion vacancies' 0.6 eV; formation energies were 0.5 eV off for Schottky and Frenkel pairs, nearly all in halides, and a like calculation of neutral oxygen vacancies was 0.8 eV off."}}, "run_times": {"this_property": ["Our DFT code, r²SCAN single point (40 atoms, 16 k-points): 29 s on 4 vCPUs (Intel Xeon).", "Our DFT code, HSE06 single point with band energies (40 atoms, 45 k-points, bands at 2 k-points): 3.7 min on 32 vCPUs (AMD EPYC).", "Our DFT code, r²SCAN single point with band energies (40 atoms, 32 k-points, bands at 4 k-points): 13 s on 16 vCPUs (Intel Xeon).", "Our DFT code, r²SCAN DFPT Γ-point phonons, permittivity and Born charges with their ground state (40 atoms, 54 k-points, 200-point k-mesh for the density and further k-points of its own for the field's response): 5.1 min on 16 vCPUs (AMD EPYC).", "pydefect, finite-size charge corrections, 12 runs: 2 s each on 4 vCPUs, summing to 24 s.", "Its runs, timed or not, include those on the perfect crystal, and any on an element, but not those behind its hull of competing phases."]}}